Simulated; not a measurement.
{"film": "amorphous In–Zn oxide (In:Zn = 1:1)", "defect": "one added H", "method": "Plane-wave PAW DFT in VASP 6.6.1, with the potentials In_d, Ga_d_GW, Zn, O and H, at 450 eV, in a periodic amorphous cell of about 72 metal atoms, made self-consistent at the one k-point (¼, ¼, ¼). Each run begins with a rough one in PBEsol, which in a charged cell gives a BRMIX warning, as it starts from neutral atoms. Every run is a single point at a structure that r²SCAN relaxed in our DFT code, in a cell that a learned potential had quenched. A defect's structure is a minimum from a search about one site. It needn't be the lowest there, nor its charge the stable one. The cell has one defect for about 100 O, and a uniform background cancels any charge. Its O are matched to the perfect film's by the least movement, which also names any vacant site, and a distance from the defect is from the nearest of that site and its H. r²SCAN and LAK are meta-GGAs, and HSE06 is a screened hybrid. A quadrupole coupling, as NMR sees it, is C_Q = eQV_zz/h, where V_zz is the largest principal value in size of the electric field gradient at the nucleus, with the atoms at rest and no spin. η is that tensor's asymmetry, from 0 to 1, and near 1 the sign of C_Q means little. Q is 2.85783 for ²H, −25.58 for ¹⁷O, 772 for ¹¹⁵In, 107 for ⁷¹Ga and 122 for ⁶⁷Zn, in mb (Pyykkö, Mol. Phys. 116, 1328, 2018), the last good to 8%. The cores are frozen, so their polarisation is left out. The atoms described are any H, any hydroxyl's O, the nearest metal to any H on metal and, where electrons are trapped, the nearby metal or pair of metals whose spheres gain most s electrons in r²SCAN. Beside an H, those must also match the metals that hold the electrons in our DFT code. If that leaves no O or no metal, the most changed one is added, which is that within 4 Å whose 1s level the defect moves most, up or down. In, Ga and Zn count as bonded to O within 2.65, 2.35 and 2.5 Å, and to H within 2.45, 2.2 and 2.25, and H to O within 1.3.", "film's_making": "The film is modelled by 7 cubic, periodic and stoichiometric cells of 162 atoms, with no surface and no hydrogen of their own. A learned potential cooled each from a melt, at 10 K/ps from 1,900 to 700 K, at no pressure. 5 more of this film's cells were dropped for beginning to crystallise. r²SCAN relaxed the cells to zero pressure, though a cube keeps a shear stress of about 1 GPa, and aged them: it put a vacancy (neutral, and +2) or a proton at each O, or a hydride beside each metal atom, relaxed, undid that and relaxed again, and kept any form that was over 0.04 eV lower with no O–O or metal–metal bond. A wider search can still find lower ones. A sputtered or ALD film isn't made so, and its structure may differ.", "known_errors": "Against PySCF's r²SCAN with all electrons in 11 small molecules, the gradients at In, Ga and Zn were on average 10 to 12% too small with the usual potentials, and 2 to 4% with semicore ones, which free the next s and p shells. With either they were about 4% too small at O, and 3% too large at H. In four cells of amorphous InGaZnO₄, semicore potentials raised In's by 10%, Ga's by 9% and Zn's by 4%. No value here is corrected for that. In five defects' cells with the usual potentials, a cutoff of 600 eV or four k-points moved an element's in r²SCAN by under 1% on average. No larger cell was tried, and no second code has repeated a film.", "lab_check": "Against seven measured couplings of Zn, Ga and O in crystalline oxides and hydroxides, r²SCAN's median miss was 20%, which misses our bar of 15%, LAK's 20% and HSE06's 18%. r²SCAN's were 20 to 26% too small at three Ga, 43% at the one Zn, and up to 17% too large at three O. With semicore potentials, which we tried afterwards, its median miss was 18%. We found none at In or H, or in a film.", "series": "Quadrupole couplings: added H atoms in amorphous In–Zn oxide (In:Zn = 1:1)", "cell": {"name": "cell 2, site 75", "atoms_with_no_defect": "In36 Zn36 O90", "side_Å": 12.77, "film's_density_g/cm³": 6.32}, "charge": "+1", "hydrogen_is": "a hydroxyl", "atoms_within_4_Å_of_the_defect_or_described_below,_by_their_numbers_in_this_cell,_xyz_in_Å": "H 162: 0.00 0.00 0.00; O 113: -0.43 -0.74 0.46; Zn 61: -0.47 2.21 -0.28; O 92: 1.34 1.92 0.28; O 112: -0.64 1.19 -2.00; Zn 64: 2.44 0.36 -0.04; In 17: -0.53 -2.31 -1.07; Zn 46: 0.83 0.10 -2.74; In 20: 0.80 -0.90 2.61; In 18: -2.46 0.35 1.57; O 75: 2.56 -0.87 1.44; O 119: -1.79 2.34 1.10; O 131: 0.87 -1.82 -2.46; Zn 54: -2.47 0.43 -1.97; O 87: 2.57 0.30 -1.96; O 90: -1.07 0.04 3.11; O 114: -2.41 -1.58 -1.82; Zn 45: 1.62 2.29 2.13; O 73: -3.48 0.74 -0.32; O 91: 1.65 -3.52 -0.02; O 83: -0.25 -2.80 2.71; Zn 55: 2.55 -2.41 -1.75; O 115: -1.71 -3.59 0.17", "nuclei": [{"nucleus": "²H of atom 162", "is": "a hydroxyl's H", "neighbours_(and_how_many_O_each_metal_has)": "nearest O at 0.969 and 2.36 Å; its O has In at 2.19 Å (5 O), In at 2.48 Å (6 O), In at 2.56 Å (6 O)", "C_Q_MHz": {"r²SCAN": 0.295, "LAK": 0.295, "HSE06": 0.297}, "η": {"r²SCAN": 0.04, "LAK": 0.04, "HSE06": 0.04}}, {"nucleus": "¹⁷O of atom 113", "is": "a hydroxyl's O", "neighbours_(and_how_many_O_each_metal_has)": "In at 2.19 Å (5 O), In at 2.48 Å (6 O), In at 2.56 Å (6 O); H at 0.969 Å", "from_the_defect_Å": 0.97, "in_the_perfect_film": "In at 2.11 Å (5 O), In at 2.30 Å (6 O), In at 2.31 Å (6 O), Zn at 2.45 Å (5 O)", "moved_from_there_Å": 0.28, "in_the_perfect_film_in_r²SCAN": {"C_Q_MHz": 3.38, "η": 0.9}, "C_Q_MHz": {"r²SCAN": -6.21, "LAK": -6.57, "HSE06": -6.25}, "η": {"r²SCAN": 0.56, "LAK": 0.49, "HSE06": 0.59}}, {"nucleus": "⁶⁷Zn of atom 45", "is": "the most changed metal within 4 Å", "neighbours": "O at 1.84, 1.87 and 1.91 Å; nearest metal Zn at 3.02 Å", "from_the_defect_Å": 3.52, "in_the_perfect_film": "O at 1.88, 1.90, 1.93 and 2.30 Å; nearest metal In at 3.01 Å", "moved_from_there_Å": 0.32, "in_the_perfect_film_in_r²SCAN": {"C_Q_MHz": 29.8, "η": 0.72}, "C_Q_MHz": {"r²SCAN": 51.9, "LAK": 52.7, "HSE06": 52.9}, "η": {"r²SCAN": 0.41, "LAK": 0.4, "HSE06": 0.45}}], "other_atoms_within_4_Å": {"columns": "the atom (and its neighbours), its distance from the defect in Å, C_Q in MHz in the perfect film in r²SCAN, the same here in r²SCAN, LAK and HSE06, and η here in r²SCAN", "rows": ["Zn 61 (4 O, was 5 O) 2.28 22.1 -15.4 -15.7 -15.9 0.75", "O 92 (InZn3) 2.36 -1.13 -1.17 -1.08 -1.25 0.42", "O 112 (InZn3) 2.42 0.88 1.21 1.15 1.30 0.07", "Zn 64 (4 O) 2.47 23.7 22.9 23.3 23.5 0.64", "In 17 (5 O) 2.60 232 -262 -263 -279 0.69", "Zn 46 (4 O) 2.87 -15.6 -14.8 -14.9 -15.3 0.85", "In 20 (6 O) 2.88 -205 -199 -198 -210 0.68", "In 18 (6 O) 2.94 173 260 260 273 0.28", "O 75 (In3Zn) 3.06 2.75 2.87 2.65 3.03 0.63", "O 119 (InZn3) 3.14 2.16 -1.95 -1.90 -1.94 0.82", "O 131 (In2Zn2) 3.18 -2.57 -2.01 -1.97 -2.14 0.78", "Zn 54 (4 O) 3.19 -14.4 13.4 13.7 13.7 0.77", "O 87 (Zn4) 3.24 1.88 1.96 1.88 2.02 0.93", "O 90 (In2Zn2) 3.29 2.73 3.49 3.32 3.62 0.35", "O 114 (In3Zn) 3.41 -1.92 -2.02 -1.98 -2.06 0.24", "O 73 (InZn3) 3.57 1.41 -1.53 -1.47 -1.65 0.92", "O 91 (In3Zn) 3.88 -2.61 -2.47 -2.36 -2.62 0.13", "O 83 (In4) 3.91 1.70 -1.99 -1.83 -2.14 0.82", "Zn 55 (4 O) 3.92 30.6 34.2 34.7 34.8 0.88", "O 115 (In4) 3.98 2.96 -2.58 -2.50 -2.66 0.90"]}, "run_times": ["r²SCAN ground state, with core levels and field gradients, in VASP, 2 runs (162 to 163 atoms): 831 to 1,083 s each on 16 vCPUs (AMD EPYC).", "LAK ground state, with core levels and field gradients, in VASP (163 atoms): 833 s on 16 vCPUs (AMD EPYC).", "HSE06 ground state, with core levels and field gradients, in VASP (163 atoms): 2,149 s on 16 vCPUs (AMD EPYC)."]}